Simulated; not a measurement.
{"formula": "TiTa4Ir5", "space_group": "P4/mmm", "property": "Bader charges", "method": {"name": "r²SCAN, with Bader's analysis of the density", "program": "our DFT code", "known_error": "In our tests on over 100 crystals, our DFT code's and VASP's mean charges of an element differed by 0.01 e in the median, and by about 0.3 e at most, in perchlorates, where our DFT code's match a calculation with all the electrons."}, "notes": ["Sites are numbered by element in the order of the structure's list, and are given only where an element's atoms differ by 0.05 e or more.", "A Bader charge is not an oxidation state: in a salt it's usually smaller, and in an alloy it also counts how the atoms share the space.", "Our own script averages the atoms' charges, and gives any maximum of the density on a bond between two like atoms of a non-metal or metalloid to those atoms.", "Electrons between the atoms, as in an electride, count as an atom's unless the density has a maximum there.", "The values leave out spin–orbit coupling."], "values": {"mean_charges_e": {"Ti": 1.55, "Ta": 1.3, "Ir": -1.35}, "charges_of_unlike_sites_e": {"Ir1": -1.31, "Ir2": -1.41, "Ir3": -1.31}, "mean_basin_volumes_Å3": {"Ti": 8.5, "Ta": 12.9, "Ir": 19.2}}, "structure": {"cell": {"a": 2.882, "c": 18.809}, "sites": [["Ti", "1a", 0, 0, 0], ["Ta", "2g", 0, 0, 0.1945], ["Ta", "2g", 0, 0, 0.3981], ["Ir", "1d", 0.5, 0.5, 0.5], ["Ir", "2h", 0.5, 0.5, 0.0901], ["Ir", "2h", 0.5, 0.5, 0.2967]], "relaxed_in": "r²SCAN", "starting_structure": "a calculated one from the Alexandria database"}, "ground_state": {"method": "r²SCAN", "program": "our DFT code", "energy_above_hull_meV_per_atom": 10, "magnetic_order": "none"}, "run_times": {"this_property": ["Our DFT code, r²SCAN single point with Bader charges (10 atoms, 576 k-points): 31 s on 4 vCPUs (AMD EPYC)."]}}